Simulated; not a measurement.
{"formula": "Ba2Sr3Au2", "space_group": "C2/m", "property": "plasma frequency and Fermi velocity", "method": {"name": "r²SCAN", "program": "The DFT code and BoltzTraP2 26.3.1", "known_error": "In our tests on 28 metals, its plasma frequencies missed the measured ones by 13% in the median and were mostly too high, most of all in the magnets Fe and FeSn, at 1.7 and 2.6 times the measured."}, "notes": ["BoltzTraP2 interpolated the bands from 3996 irreducible k-points. The sums over the Fermi surface are at 300 K, without spin–orbit coupling. The plasma frequency is Drude's, unscreened. All electrons are taken to have one mean free path λ, which isn't calculated. Correlations that make electrons heavier are left out.", "These are the figures of the magnetic order that is given, and can change much with that order.", "The remaining notes are on the crystal's structure and ground state.", "r²SCAN can give a metal moments that are too large, or that the real one lacks, and can choose the wrong order."], "caution": "The crystal's structure or ground state is in some doubt; see the notes after the results.", "structure": {"cell": {"a": 14.618, "b": 4.353, "c": 10.779, "beta": 119.84}, "sites": [["Ba", "4i", 0.3229, 0, 0.2042], ["Sr", "2a", 0, 0, 0], ["Sr", "4i", 0.1206, 0, 0.424], ["Au", "4i", 0.3321, 0, 0.753]], "relaxed_in": "r²SCAN", "starting_structure": "a calculated one from the Alexandria database"}, "values": {"plasma_frequency_eV": 2.15, "rms_fermi_velocity_1e5_m_per_s": 3.21, "resistivity_times_mean_free_path_1e-16_ohm_m2": 36.5, "lowest_plasma_frequency_eV": 1.99, "highest_plasma_frequency_eV": 2.25, "resistivity_times_mean_free_path_along_best_axis_1e-16_ohm_m2": 34.6, "resistivity_times_mean_free_path_along_worst_axis_1e-16_ohm_m2": 38.0, "spin_polarisation_of_current_percent": 6}, "ground_state": {"method": "r²SCAN", "program": "dft", "energy_above_hull_meV_per_atom": 15, "magnetic_order": "ferromagnetic", "kind_of_order_is_decided_in_this_method": false}, "notes_on_the_results": {"notes": ["The plasma frequency is 2.25 eV at 2° from [10−1], 2.18 along b and 1.99 at 18° from [101], with a root mean square of 2.15.", "The resistivity times λ is 34.6 × 10⁻¹⁶ Ω m² at 13° from a, 37.1 along b and 38.0 at 13° from the normal to the ab plane, with a harmonic mean of 36.5.", "The mean plasma frequency is 1.56 eV for the majority spin and 1.47 eV for the minority spin, which add in squares. In these sums the two spins have 0.33 and 0.40 states per eV and atom, with root-mean-square velocities of 3.47 and 2.98 × 10⁵ m/s. With one relaxation time, the current's spin polarisation is 6%, in favour of the majority spin.", "The remaining notes are on the crystal's structure and ground state.", "The magnetic order is undecided, since no order with opposed spins was tried."]}, "run_times": {"this_property": ["r²SCAN single point with band energies, 14 runs (7 atoms, 300 k-points, spin-polarised): from 47 s (bands at 85 k-points) to 83 s (bands at 799 k-points) on 16 vCPUs (AMD EPYC), summing to 15 min.", "BoltzTraP2, band interpolation and Boltzmann transport, 4 runs (7 atoms, 11 bands): from 3 s (85 irreducible k-points) to 11 s (1,411 irreducible k-points) on 4 vCPUs (AMD EPYC), summing to 20 s.", "BoltzTraP2, band interpolation and Boltzmann transport (7 atoms, 11 bands, 3,996 irreducible k-points): 2.7 min on 32 vCPUs (AMD EPYC).", "Together these used 5.4 vCPU-hours."]}}